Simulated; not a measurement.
{"formula": "Tl2AgBrCl2", "space_group": "Cmcm", "property": "orbital make-up of the electronic states", "method": {"name": "r²SCAN+rVV10, with Löwdin's projections of the states", "program": "our DFT code", "known_error": "In our tests on 61 crystals, our DFT code and VASP agreed within 0.05 eV on a centre and 1 point on a share nine times in ten, but another choice of orbitals often changes a share by 10 to 60% of itself, and typically moves a centre by 0.1 eV, or by 0.3 for an early metal's d and 0.7 for a metal's p."}, "notes": ["Our DFT code projects the states on free atoms' orbitals, made orthogonal by Löwdin's method, and our own script averages over energy, so counts and shares are approximate.", "A shell's centre is the mean energy of the middle 80% of its filled states, over all its element's atoms, and its marks are the means around their 10% and 90% points. Its count includes its share of the bonds, so a formally empty shell has one too.", "The shares of the highest filled and the lowest empty state are means over any states that are degenerate with them. Those within 0.3 eV can differ, since a flatter band nearby can outweigh that state.", "The rest of the states lies in shells that aren't named, such as most elements' outer s, or in no orbital, as between the atoms. Most metals' empty p shells aren't projected on, so their neighbours' counts and shares take in part of that weight.", "These states are calculated without spin–orbit coupling, which would split Br 4p and Tl 6p.", "The remaining notes are on the crystal's structure and ground state.", "r²SCAN+rVV10 puts Cu's and Ag's filled d levels too high, so such a compound's gap is typically 1 to 2 eV too narrow, and can close.", "With spin–orbit coupling a gap in r²SCAN+rVV10 is usually too narrow, so it needn't be nearer the real one than the gap without."], "structure": {"cell": {"a": 12.001, "b": 10.416, "c": 6.028}, "sites": [["Tl", "8g", 0.1545, 0.1291, 0.25], ["Ag", "4c", 0, 0.6326, 0.25], ["Br", "4c", 0, 0.3788, 0.25], ["Cl", "8g", 0.1596, 0.8032, 0.25]], "relaxed_in": "r²SCAN+rVV10", "starting_structure": "a calculated one from the Alexandria database"}, "values": {"filled_shells": {"Tl 6s": {"electrons_per_atom": 1.9, "centre_eV": -4.06, "lower_mark_eV": -5.7, "upper_mark_eV": -1.0}, "Tl 6p": {"electrons_per_atom": 0.8, "centre_eV": null, "lower_mark_eV": null, "upper_mark_eV": -1.2}, "Ag 4d": {"electrons_per_atom": 9.9, "centre_eV": -2.17, "lower_mark_eV": -3.5, "upper_mark_eV": -0.8}, "Br 4p": {"electrons_per_atom": 5.5, "centre_eV": -2.23, "lower_mark_eV": -4.0, "upper_mark_eV": -0.5}, "Cl 3p": {"electrons_per_atom": 5.5, "centre_eV": -2.71, "lower_mark_eV": -4.5, "upper_mark_eV": -1.0}}, "shares_within_0.3_eV_of_the_valence_band_top_percent": {"Br 4p": 46, "Ag 4d": 38, "Cl 3p": 9, "Tl 6p": 3, "Tl 6s": 2, "the rest": 1}, "shares_within_0.3_eV_of_the_conduction_band_bottom_percent": {"Tl 6p": 74, "Cl 3p": 6, "Tl 6s": 4, "Br 4p": 2, "the rest": 14}, "shares_of_the_highest_filled_state_percent": {"Br 4p": 47, "Ag 4d": 36, "Cl 3p": 11, "Tl 6s": 4, "Tl 6p": 1, "the rest": 1}, "shares_of_the_lowest_empty_state_percent": {"Tl 6p": 77, "Tl 6s": 10, "Cl 3p": 6, "the rest": 7}}, "ground_state": {"method": "r²SCAN+rVV10", "program": "our DFT code", "energy_above_hull_meV_per_atom": 98, "magnetic_order": "none"}, "notes_on_the_results": {"notes": ["Part of Tl 6p lies far down, among the s bands, which pull its lower mark down to −15.0 eV, and can pull its centre too, which comes out at −4.79 eV, so neither is given as a value.", "Energies are from the valence-band top, and states are counted down to −12 eV, or −17 for Tl 6s, Tl 6p, Br 4p and Cl 3p. A shell may have gaps between its marks, so its centre is a mean and needn't be a level. Weight in a distant band can pull a mark far out, and the centre too.", "The remaining notes are on the crystal's structure and ground state.", "The crystal's relaxation began in space group Cmc2_1 with 12 atoms in the primitive cell, and ended within 0.03 Å of the higher symmetry of space group Cmcm."]}, "run_times": {"this_property": ["Our DFT code, r²SCAN+rVV10 single point with density of states (12 atoms, 4×4×4 k-mesh, 441-point k-mesh for the density of states): 55 s on 16 vCPUs (Intel Xeon)."]}}